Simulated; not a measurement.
{"property": "binding energies and charge levels of a defect pair", "host": "β-Ga₂O₃", "formula": "Ga2O3", "space_group": "C2/m", "defect": "Li on a site of Ga next to N on a site of O", "symbol": "Li_Ga–N_O", "method": "The defects' values and the gaps are calculated by DFT, and not measured. The main ones are the hybrid HSE06's, with PBE0's and r²SCAN's beside them where those were obtained. The program is the DFT code (and for some runs version 0.2.0), a plane-wave PAW code, at 420 eV, with one mean-value k-point in each supercell. In every functional the cell is held at r²SCAN's lattice, and the host's sites and the distances between them are r²SCAN's. At each charge r²SCAN relaxed many starts in the small cell (sites, bonds made or broken, spins and random moves), and the best of those in the main cell. HSE06 then relaxed the best few at the charges that might be stable, with further starts where a carrier might settle on one atom. PBE0, whose gap is wider, relaxed HSE06's lowest states again. Charged cells have Kumagai and Oba's correction (Phys. Rev. B 89, 195205), by our own code, with the static permittivity. Band edges are the perfect crystal's in the same functional, a hybrid's from a coarse mesh plus r²SCAN's change to a fine one, and they aren't shifted to the measured gap. As a check of the size, r²SCAN's lowest structures were relaxed again in the large cell. There is no spin–orbit coupling, dispersion term or vibrational energy. Each run's spin is collinear and fixed. Open shells with no net spin were tried only on dangling bonds in a covalent crystal, or where some moments had turned over by themselves. Holes on separate anions were mostly tried only with parallel spins, so their net spin is undecided.", "known_error": "Against 60 measured levels of pairs, most of them in Si and none a deep one in an oxide, this method's HSE06 missed by 0.09 eV on average and by at most 0.42, so close levels or spins may be in the wrong order, and 14 of the 60 came out metastable or at or beyond a band's edge. Against 18 measured binding energies HSE06 missed by 0.21 eV on average and by at most 0.74, nearly always binding too strongly. Other functionals' values weren't checked against measurements. Levels in wide-gap oxides and nitrides are probably less sure, since they move with the share of exact exchange. The large cell moved about 95% of r²SCAN's levels and bindings by 0.09 eV or less, though it tends to move a layered host's further. Searching 61 defects again, with three times the random moves, found a lower state in HSE06 for 5 of them, by 0.2 to 0.5 eV, and at 7 of 183 stable charges.", "definitions": "The two parts are nearest neighbours of their kinds of site, except where an atom has left its site and joins them, and an interstitial lies beside its partner or on an atom beside it. A binding energy is the separate parts' energy less the pair's, so it's positive where they attract. At a fixed charge the parts share it in the cheapest way that their counted states allow, which may leave a hole (h⁺) or an electron (e⁻) to the crystal. At a given Fermi level each has its own stable charge, and electrons come and go at that level. A neutral defect is the lowest of its neutral state and its charged ones with their carriers given to the crystal, at the band's edge or self-trapped. Each charge has the lowest sites, shape and spin that were found for it, so a level may join states on unlike sites. Levels are thermodynamic. Stable charges, structures and unlabelled values are HSE06's. A level at or just beyond an edge is of a localised state, and may lie inside the real gap, above all where HSE06's is too narrow. Another functional's values are for the same charges, from its own valence band, and may lie outside its own gap. They're left out where no such state was obtained in it, or its lowest isn't counted. A state isn't counted if a carrier has over 30% of its weight spread on the far half of the atoms, so shallow, hydrogen-like levels are missing, and such a donor or acceptor shows as charged across the gap. Nor is one in which the host breaks down at an extreme charge, by joining its anions with more holes than the parts bring or by further atoms leaving their sites, though most that have a milder charge's shape do count, as do most pairs with v_O at +2. Such states weren't searched in full. A state's energy is its cell's less the perfect cell's, with its electrons exchanged at the valence band's top and no reservoir for its atoms. Its nearest atoms are in Å from its middle. An atom's moment is the spin in its share of the cell, which can be a neighbour's dangling bond's. A small v is a vacancy.", "notes_with_values_in_HSE06_unless_they_name_another_method": ["Some of these results are doubtful; see the notes after them."], "band_gap_eV": {"HSE06": 4.18, "PBE0": 4.9, "r2SCAN": 3.03}, "binding_energies": {"at_fixed_charge": [{"reaction": "Li_Ga(+1) + N_O(+4) → Li_Ga–N_O(+5)", "binding_eV": {"HSE06": 3.85, "PBE0": 3.84, "r2SCAN": 3.37, "r2SCAN_in_the_large_cell": 3.15}}, {"reaction": "Li_Ga(+1) + N_O(+2) → Li_Ga–N_O(+3)", "binding_eV": {"HSE06": 4.24, "PBE0": 4.22, "r2SCAN": 3.71, "r2SCAN_in_the_large_cell": 3.63}}, {"reaction": "Li_Ga(0) + N_O(+2) → Li_Ga–N_O(+2)", "binding_eV": {"HSE06": 3.44, "PBE0": 3.42, "r2SCAN": 3.03, "r2SCAN_in_the_large_cell": 2.99}}, {"reaction": "Li_Ga(0) + N_O(+1) → Li_Ga–N_O(+1)", "binding_eV": {"HSE06": 2.63, "PBE0": 2.63, "r2SCAN": 2.32, "r2SCAN_in_the_large_cell": 2.3}}, {"reaction": "Li_Ga(-1) + N_O(+1) → Li_Ga–N_O(0)", "binding_eV": {"HSE06": 1.7, "PBE0": 1.7, "r2SCAN": 1.55, "r2SCAN_in_the_large_cell": 1.49}}, {"reaction": "Li_Ga(-2) + N_O(0) → Li_Ga–N_O(-2)", "binding_eV": {"HSE06": -0.26, "PBE0": -0.26, "r2SCAN": -0.27, "r2SCAN_in_the_large_cell": -0.28}}, {"reaction": "Li_Ga(-2) + N_O(-1) → Li_Ga–N_O(-3)", "binding_eV": {"HSE06": -1.57, "PBE0": -1.57, "r2SCAN": -1.54, "r2SCAN_in_the_large_cell": -1.54}}], "by_fermi_level_in_HSE06": [{"fermi_level": "the host's own trapped hole's", "reaction": "Li_Ga(+1) + N_O(+4) → Li_Ga–N_O(+5)", "doubt": "Undecided, since in HSE06 it would move by -1.7 eV with the rearranged states that aren't counted.", "binding_eV": {"HSE06": 3.85}}, {"fermi_level": "mid-gap", "reaction": "Li_Ga(-2) + N_O(0) → Li_Ga–N_O(+1) + 3 e⁻", "binding_eV": {"HSE06": 0.92}}, {"fermi_level": "the conduction band's bottom", "reaction": "Li_Ga(-2) + N_O(-1) → Li_Ga–N_O(-3)", "binding_eV": {"HSE06": -1.57}}], "between_neutral_defects_in_HSE06": {"binding_eV": {"HSE06": 1.96}, "with_their_carriers_in_the_crystal": []}, "further_apart_in_r2SCAN": {"charge": -3, "about": "Some pairings beyond nearest neighbours, on the nearest pair's kinds of site, each relaxed once at its spin, with no search. A negative energy means that it's bound more strongly.", "pairings": [{"sites_apart_Å": 3.64, "energy_above_the_nearest_pair_eV": {"r2SCAN": -0.76}}]}}, "stable_charges_in_HSE06": [5, 3, 2, 1, 0, -2, -3], "charge_transition_levels": [{"transition": "(+5/+3)", "above_valence_band_eV": {"HSE06": 0.77, "PBE0": 1.16, "r2SCAN": -0.17, "r2SCAN_in_the_large_cell": -0.24}, "below_conduction_band_in_HSE06_eV": 3.41}, {"transition": "(+3/+2)", "above_valence_band_eV": {"HSE06": 1.85, "PBE0": 2.24, "r2SCAN": 0.92, "r2SCAN_in_the_large_cell": 0.9}, "below_conduction_band_in_HSE06_eV": 2.33}, {"transition": "(+2/+1)", "above_valence_band_eV": {"HSE06": 2.02, "PBE0": 2.4, "r2SCAN": 1.02, "r2SCAN_in_the_large_cell": 1.0}, "below_conduction_band_in_HSE06_eV": 2.16}, {"transition": "(+1/0)", "above_valence_band_eV": {"HSE06": 2.28, "PBE0": 2.66, "r2SCAN": 1.38, "r2SCAN_in_the_large_cell": 1.43}, "below_conduction_band_in_HSE06_eV": 1.91}, {"transition": "(0/-2)", "above_valence_band_eV": {"HSE06": 2.59, "PBE0": 2.97, "r2SCAN": 1.6, "r2SCAN_in_the_large_cell": 1.59}, "below_conduction_band_in_HSE06_eV": 1.6}, {"transition": "(-2/-3)", "above_valence_band_eV": {"HSE06": 3.79, "PBE0": 4.19, "r2SCAN": 3.0, "r2SCAN_in_the_large_cell": 2.99}, "below_conduction_band_in_HSE06_eV": 0.39}], "levels_of_metastable_charges_between": [{"transition": "(+5/+4)", "above_valence_band_eV": {"HSE06": 1.01, "r2SCAN": 0.06}, "below_conduction_band_in_HSE06_eV": 3.18}, {"transition": "(+4/+3)", "above_valence_band_eV": {"HSE06": 0.54, "r2SCAN": -0.4}, "below_conduction_band_in_HSE06_eV": 3.64}, {"transition": "(0/-1)", "above_valence_band_eV": {"HSE06": 2.69, "r2SCAN": 1.74}, "below_conduction_band_in_HSE06_eV": 1.5}, {"transition": "(-1/-2)", "above_valence_band_eV": {"HSE06": 2.49, "r2SCAN": 1.46}, "below_conduction_band_in_HSE06_eV": 1.69}], "parts_alone": {"Li_Ga": {"stable_charges_in_HSE06": [1, 0, -1, -2], "charge_transition_levels": [{"transition": "(+1/0)", "above_valence_band_eV": {"HSE06": 1.05, "PBE0": 1.44, "r2SCAN": 0.24, "r2SCAN_in_the_large_cell": 0.26}, "below_conduction_band_in_HSE06_eV": 3.13}, {"transition": "(0/-1)", "above_valence_band_eV": {"HSE06": 1.34, "PBE0": 1.73, "r2SCAN": 0.61, "r2SCAN_in_the_large_cell": 0.62}, "below_conduction_band_in_HSE06_eV": 2.84}, {"transition": "(-1/-2)", "above_valence_band_eV": {"HSE06": 1.61, "PBE0": 2.0, "r2SCAN": 0.84, "r2SCAN_in_the_large_cell": 0.84}, "below_conduction_band_in_HSE06_eV": 2.57}]}, "N_O": {"stable_charges_in_HSE06": [4, 2, 1, 0, -1], "charge_transition_levels": [{"transition": "(+4/+2)", "above_valence_band_eV": {"HSE06": 0.97, "PBE0": 1.35, "r2SCAN": 0.0, "r2SCAN_in_the_large_cell": 0.0}, "below_conduction_band_in_HSE06_eV": 3.21}, {"transition": "(+2/+1)", "above_valence_band_eV": {"HSE06": 1.22, "PBE0": 1.61, "r2SCAN": 0.31, "r2SCAN_in_the_large_cell": 0.31}, "below_conduction_band_in_HSE06_eV": 2.96}, {"transition": "(+1/0)", "above_valence_band_eV": {"HSE06": 1.61, "PBE0": 1.99, "r2SCAN": 0.55, "r2SCAN_in_the_large_cell": 0.57}, "below_conduction_band_in_HSE06_eV": 2.58}, {"transition": "(0/-1)", "above_valence_band_eV": {"HSE06": 2.48, "PBE0": 2.87, "r2SCAN": 1.72, "r2SCAN_in_the_large_cell": 1.73}, "below_conduction_band_in_HSE06_eV": 1.71}], "levels_of_metastable_charges_between": [{"transition": "(+4/+3)", "above_valence_band_eV": {"HSE06": 1.07, "PBE0": 1.46, "r2SCAN": 0.09, "r2SCAN_in_the_large_cell": 0.08}, "below_conduction_band_in_HSE06_eV": 3.11}, {"transition": "(+3/+2)", "above_valence_band_eV": {"HSE06": 0.87, "PBE0": 1.25, "r2SCAN": -0.08, "r2SCAN_in_the_large_cell": -0.08}, "below_conduction_band_in_HSE06_eV": 3.31}]}}, "states": [{"method": "HSE06", "charge": 5, "stable_for_fermi_levels_eV": [0.0, 0.77], "net_spin_μB": 0, "structure": "One O lies 0.82 Å from a 4-fold site of Ga, with 1 N at 1.23 Å, 1 Li at 1.93 Å, 2 O at 2.13 to 2.14 Å and 1 Ga at 2.66 Å. One N lies 0.44 Å from a 4-fold site of Ga, with 3 O at 1.23 to 1.25 Å. One Li lies between the sites, with 4 O at 1.78 to 2.08 Å and 3 Ga at 2.43 to 2.56 Å. A 3-fold site of O is empty, 1.75 Å from the O, 2.17 Å from the N and 1.69 Å from the Li. A 3-fold site of O is empty, 1.28 Å from the O, 2.08 Å from the N and 2.81 Å from the Li. The two empty sites are 2.95 Å apart. Of the host's other atoms, these have drawn apart: O–Ga from 1.94 to 2.54 Å.", "energy_eV": {"HSE06": 3758.958}, "of_which_Kumagai_Oba_correction_eV": 3.025, "nearest_atoms": ["O 0.35 -0.05 0.22", "N 0.05 0.93 0.90", "Li -1.19 -0.70 -0.74", "O -0.89 0.88 1.70", "O 0.73 1.97 0.77", "O -2.80 -0.77 0.01", "O -0.29 -2.31 -1.25", "O -1.74 -0.64 -2.75", "Ga 3.27 -0.84 1.20", "Ga -0.09 -2.66 0.50", "Ga 0.10 2.36 -2.61", "Ga 0.18 -1.00 -2.75", "Ga -3.38 -0.81 -1.79", "O 0.24 0.67 -3.74", "O 0.55 -0.85 3.38", "O 3.22 -2.30 0.03", "O -1.79 2.14 -2.97"], "next_state_found": {"method": "HSE06", "higher_by_eV": {"HSE06": 0.13}, "net_spin_μB": 0, "structure": "One N lies 0.44 Å from a 4-fold site of Ga, with 3 O at 1.23 to 1.25 Å. One Li lies between the sites, with 4 O at 1.87 to 2.33 Å, 1 N at 2.42 Å and 2 Ga at 2.48 to 2.60 Å. A 3-fold site of O is empty, 2.27 Å from the N and 1.38 Å from the Li. Those two atoms are 2.42 Å apart. Of the host's other atoms, these have drawn apart: O–Ga from 1.94 to 2.57 Å, O–Ga from 2.08 to 2.94 Å and O–Ga from 1.94 to 2.60 Å."}}, {"method": "HSE06", "charge": 4, "stable_for_fermi_levels_eV": null, "net_spin_μB": 1, "structure": "One O lies between the sites, with 1 N at 1.33 Å, 1 Ga at 2.08 Å, 1 Li at 2.08 Å and 2 O at 2.21 to 2.22 Å. One N lies 0.67 Å from a 4-fold site of Ga, with 3 O at 1.31 to 1.33 Å and 1 Li at 2.20 Å. One Li lies between the sites, with 4 O at 1.86 to 2.08 Å, 1 N at 2.20 Å and 1 Ga at 2.48 Å. A 3-fold site of O is empty, 1.97 Å from the O, 2.50 Å from the N and 1.48 Å from the Li. A 3-fold site of O is empty, 1.03 Å from the O, 1.83 Å from the N and 3.05 Å from the Li. The two empty sites are 2.95 Å apart. Its largest moments, in μB, are 0.49 on N, 0.16 on O, 0.14 on O and 0.13 on O.", "energy_eV": {"HSE06": 3759.965}, "of_which_Kumagai_Oba_correction_eV": 1.859}, {"method": "HSE06", "charge": 3, "stable_for_fermi_levels_eV": [0.77, 1.85], "net_spin_μB": 0, "structure": "One Li lies between the sites, with 4 O at 1.70 to 1.95 Å, 2 Ga at 2.35 to 2.56 Å and 1 N at 2.37 Å. One N lies between the sites, with 2 O at 1.22 to 1.25 Å, 1 Ga at 2.21 Å and 1 Li at 2.37 Å. A 3-fold site of O is empty, 2.35 Å from the Li and 1.66 Å from the N. A 4-fold site of Ga is empty, 1.57 Å from the Li and 1.07 Å from the N. The two empty sites are 1.84 Å apart. Those two atoms are 2.37 Å apart. Of the host's other atoms, these have drawn apart: Ga–O from 1.94 to 2.86 Å.", "energy_eV": {"HSE06": 3760.508}, "of_which_Kumagai_Oba_correction_eV": 0.944, "nearest_atoms": ["Li -0.78 0.99 0.71", "N 0.93 -0.44 -0.08", "O 1.40 0.16 -1.03", "O 0.89 0.15 1.02", "O -0.65 2.06 -0.61", "O -1.33 1.92 2.32", "O -2.62 0.43 0.38", "Ga 0.70 -2.64 -0.11", "Ga -2.74 -1.02 -0.85", "Ga -2.48 0.43 2.24", "Ga -2.48 2.07 -0.86", "O 3.39 -1.03 0.35", "O 0.00 -1.07 -3.05", "O -1.33 -1.01 2.37", "O -2.69 -2.49 0.34"], "next_state_found": {"method": "HSE06", "higher_by_eV": {"HSE06": 0.2}, "net_spin_μB": 0, "structure": "One Li lies between the sites, with 5 O at 1.74 to 2.09 Å, 1 N at 2.14 Å and 2 Ga at 2.34 to 2.58 Å. One N lies 0.85 Å from a 4-fold site of Ga, with 2 O at 1.23 to 1.28 Å and 1 Li at 2.14 Å. A 4-fold site of O is empty, 3.33 Å from the Li and 1.69 Å from the N. Those two atoms are 2.14 Å apart. Of the host's other atoms, these have drawn apart: Ga–O from 1.94 to 2.98 Å."}}, {"method": "HSE06", "charge": 2, "stable_for_fermi_levels_eV": [1.85, 2.02], "net_spin_μB": 1, "structure": "One Li lies between the sites, with 4 O at 1.72 to 2.12 Å, 1 N at 2.15 Å and 1 Ga at 2.43 Å. One N lies between the sites, with 2 O at 1.32 to 1.33 Å, 1 Ga at 2.06 Å and 1 Li at 2.15 Å. A 3-fold site of O is empty, 2.15 Å from the Li and 1.59 Å from the N. A 4-fold site of Ga is empty, 1.40 Å from the Li and 1.05 Å from the N. The two empty sites are 1.84 Å apart. Those two atoms are 2.15 Å apart. Of the host's other atoms, these have drawn apart: Ga–O from 1.94 to 2.82 Å. Its largest moments, in μB, are 0.56 on N, 0.18 on O and 0.17 on O.", "energy_eV": {"HSE06": 3762.359}, "of_which_Kumagai_Oba_correction_eV": 0.336, "nearest_atoms": ["Li -0.69 0.88 0.64", "N 0.86 -0.42 -0.08", "O 1.57 0.16 -1.03", "O 0.97 0.15 1.12", "O -0.67 2.11 -0.56", "Ga 0.66 -2.47 -0.09", "O -2.64 0.48 0.41", "O -1.33 1.98 2.33", "Ga -2.75 -0.97 -0.82", "Ga -2.46 0.49 2.26", "O -1.33 -0.97 2.38", "Ga -2.50 2.11 -0.80", "O -0.02 -1.02 -3.00", "O 3.43 -1.05 0.41", "O -2.71 -2.44 0.38"], "next_state_found": {"method": "HSE06", "higher_by_eV": {"HSE06": 0.33}, "net_spin_μB": 1, "structure": "One Li lies between the sites, with 5 O at 1.74 to 2.17 Å, 1 N at 2.02 Å and 2 Ga at 2.39 to 2.58 Å. One N lies 0.82 Å from a 4-fold site of Ga, with 2 O at 1.37 Å and 1 Li at 2.02 Å. A 4-fold site of O is empty, 3.27 Å from the Li and 1.78 Å from the N. Those two atoms are 2.02 Å apart. Of the host's other atoms, these have drawn apart: Ga–O from 1.94 to 2.80 Å. Its largest moments, in μB, are 0.69 on N, 0.12 on O and 0.10 on O."}}, {"method": "HSE06", "charge": 1, "stable_for_fermi_levels_eV": [2.02, 2.28], "net_spin_μB": 2, "structure": "One Li lies between the sites, with 3 O at 1.76 to 1.92 Å and 1 N at 2.36 Å. One N lies 0.92 Å from a 3-fold site of O, with 1 O at 1.26 Å, 1 Ga at 2.20 Å and 1 Li at 2.36 Å. A 4-fold site of Ga is empty, 1.07 Å from the Li and 1.31 Å from the N. Those two atoms are 2.36 Å apart. Of the host's other atoms, these have drawn apart: Ga–O from 1.94 to 2.85 Å. Its largest moments, in μB, are 1.38 on N and 0.41 on O.", "energy_eV": {"HSE06": 3764.384}, "of_which_Kumagai_Oba_correction_eV": 0.029, "nearest_atoms": ["Li -0.21 0.34 -1.07", "N 0.17 -0.47 1.12", "O -0.38 -1.11 0.19", "O -1.04 1.69 -0.30", "O 1.50 0.13 -1.52", "Ga 0.11 -1.54 3.04", "O -0.39 1.59 -3.04", "O -0.40 -1.37 -2.94", "O -1.75 -1.42 2.61", "Ga -1.42 0.11 -3.40", "O 0.54 -3.01 1.84", "O -2.70 0.07 -2.03"], "next_state_found": {"method": "HSE06", "higher_by_eV": {"HSE06": 0.4}, "net_spin_μB": 2, "structure": "One O lies between the sites, with 1 N at 1.22 Å, 1 Li at 2.15 Å, 5 Ga at 2.48 to 3.13 Å and 5 O at 2.69 to 2.91 Å. One N lies 0.86 Å from a 3-fold site of O, with 1 O at 1.22 Å and 1 Ga at 2.05 Å. One Li lies 0.40 Å from a 4-fold site of Ga, with 4 O at 1.80 to 2.15 Å. A 3-fold site of O is empty, 1.06 Å from the O, 2.25 Å from the N and 2.23 Å from the Li. Its largest moments, in μB, are 1.06 on N and 0.67 on O."}}, {"method": "HSE06", "charge": 0, "stable_for_fermi_levels_eV": [2.28, 2.59], "net_spin_μB": 1, "structure": "One Li lies on a 6-fold site of Ga, with 5 O at 1.94 to 2.22 Å. One N lies 0.88 Å from a 3-fold site of O, with 1 O at 1.35 Å and 2 Ga at 1.94 to 2.11 Å. Those two atoms are 2.99 Å apart. Of the host's other atoms, these have drawn apart: Ga–O from 1.94 to 3.06 Å. Its largest moments, in μB, are 0.71 on N and 0.23 on O.", "energy_eV": {"HSE06": 3766.662}, "of_which_Kumagai_Oba_correction_eV": 0, "nearest_atoms": ["Li -0.48 1.14 0.84", "N 0.48 -1.14 -0.84", "O 1.71 -1.56 -1.20", "O -2.33 0.93 0.30", "Ga -0.55 -0.58 -2.39", "O -0.58 2.62 2.15", "O 0.05 2.55 -0.50", "O 1.51 0.93 1.45", "Ga -0.42 -2.14 0.79", "O -0.58 -0.69 2.10", "O -0.10 -3.67 -0.43"], "next_state_found": {"method": "HSE06", "higher_by_eV": {"HSE06": 0.04}, "net_spin_μB": 1, "structure": "One O lies between the sites, with 1 N at 1.33 Å, 1 Ga at 1.96 Å and 1 Li at 2.04 Å. One Li lies 0.34 Å from a 6-fold site of Ga, with 4 O at 1.84 to 2.04 Å and 1 N at 2.33 Å. One N lies 0.34 Å from a 3-fold site of O, with 1 O at 1.33 Å, 2 Ga at 1.97 to 2.04 Å and 1 Li at 2.33 Å. A 4-fold site of O is empty, 1.37 Å from the O, 2.18 Å from the Li and 2.65 Å from the N. Its largest moments, in μB, are 0.69 on N and 0.24 on O."}}, {"method": "HSE06", "charge": -1, "stable_for_fermi_levels_eV": null, "net_spin_μB": 0, "structure": "One N lies 0.62 Å from a 3-fold site of O, with 1 O at 1.54 Å, 2 Ga at 1.91 Å and 1 Li at 2.16 Å. One Li lies on a 6-fold site of Ga, with 5 O at 2.00 to 2.27 Å and 1 N at 2.16 Å. Those two atoms are 2.16 Å apart.", "energy_eV": {"HSE06": 3769.349}, "of_which_Kumagai_Oba_correction_eV": 0.244}, {"method": "HSE06", "charge": -2, "stable_for_fermi_levels_eV": [2.59, 3.79], "net_spin_μB": 1, "structure": "One N lies on a 3-fold site of O, with 2 Ga at 1.85 Å and 1 Li at 2.01 Å. One Li lies on a 6-fold site of Ga, with 1 N at 2.01 Å and 5 O at 2.02 to 2.32 Å. Those two atoms are 2.01 Å apart. Its largest moments, in μB, are 0.89 on N.", "energy_eV": {"HSE06": 3771.839}, "of_which_Kumagai_Oba_correction_eV": 0.781, "nearest_atoms": ["N -1.00 0.00 -0.12", "Li 1.00 0.00 0.12", "Ga -2.02 1.51 -0.41", "Ga -2.03 -1.51 -0.41", "O 1.38 1.64 -1.00", "O 1.38 -1.64 -1.00", "O 2.83 0.00 1.01", "O 0.73 1.69 1.68", "O 0.73 -1.69 1.69"], "next_state_found": {"method": "HSE06", "higher_by_eV": {"HSE06": 0.07}, "net_spin_μB": 1, "structure": "One Li lies on a 6-fold site of Ga, with 5 O at 1.92 to 2.32 Å. One N lies on a 4-fold site of O, with 3 Ga at 1.87 to 1.98 Å. Those two atoms are 2.52 Å apart. Its largest moments, in μB, are 0.88 on N."}}, {"method": "HSE06", "charge": -3, "stable_for_fermi_levels_eV": [3.79, 4.18], "net_spin_μB": 0, "structure": "One Li lies on a 6-fold site of Ga, with 5 O at 2.01 to 2.33 Å and 1 N at 2.13 Å. One N lies on a 4-fold site of O, with 3 Ga at 1.80 to 1.89 Å and 1 Li at 2.13 Å. Those two atoms are 2.13 Å apart.", "energy_eV": {"HSE06": 3775.629}, "of_which_Kumagai_Oba_correction_eV": 1.642, "nearest_atoms": ["Li 0.08 -0.78 -0.72", "N -0.08 0.78 0.72", "Ga -1.39 0.68 1.93", "Ga 1.67 0.62 1.38", "Ga 0.08 2.04 -0.69", "O -1.90 -0.87 -1.08", "O 0.61 0.78 -1.98", "O 0.54 -2.48 -1.90", "O 2.06 -0.91 0.10", "O -0.09 -2.55 0.79", "O 2.02 2.31 -0.02"], "next_state_found": {"method": "HSE06", "higher_by_eV": {"HSE06": 0.06}, "net_spin_μB": 0, "structure": "One N lies on a 4-fold site of O, with 3 Ga at 1.80 to 1.89 Å and 1 Li at 2.04 Å. One Li lies on a 6-fold site of Ga, with 5 O at 2.02 to 2.39 Å and 1 N at 2.04 Å. Those two atoms are 2.04 Å apart."}}], "search": {"charges_tried": [-5, -4, -3, -2, -1, 0, 1, 2, 3, 4, 5, 6, 7], "r2SCAN_relaxations_in_the_small_cell": 828, "r2SCAN_relaxations_in_the_main_cell": 78, "HSE06_relaxations": 56}, "host_crystal": {"lattice": "relaxed in r²SCAN", "primitive_cell_Å": ["0.0000 3.0389 0.0000", "-1.3883 0.0000 5.6397", "6.1273 -1.5195 0.0024"], "atoms_Å": ["Ga 0.7000 0.0000 1.6630", "Ga 4.0390 1.5195 3.9792", "Ga 3.9246 0.0000 1.0480", "Ga 0.8144 1.5195 4.5941", "O 1.1667 0.0000 3.4363", "O 3.5723 1.5195 2.2059", "O 2.0360 0.0000 0.3591", "O 2.7030 1.5195 5.2830", "O 5.0319 0.0000 4.2674", "O -0.2929 1.5195 1.3748"], "static_permittivity_in_r2SCAN_xx_yy_zz": [10.2, 10.4, 12.2], "supercells": {"small": {"atoms": 80, "nearest_image_Å": 9.5}, "main": {"atoms": 170, "nearest_image_Å": 12.6, "matrix": [[-2, -2, -1], [-4, 1, 0], [1, -1, -2]], "k_point": [0.23, -0.188, -0.083]}, "large": {"atoms": 340, "nearest_image_Å": 16.3}}}, "notes_on_the_results": {"notes_with_values_in_HSE06_unless_they_name_another_method": ["Li_Ga–N_O(+5) has rearranged so that the N lies 0.44 Å from a site of Ga, so its binding and levels aren't those of a plain pair on nearest sites.", "Li_Ga–N_O(+5) has more of the host's atoms off their sites than at -3, so its further carriers may be held by the rearranged host as much as by the defect.", "Li_Ga–N_O(+5) has a charge correction of 3.0 eV, so its energy is less sure.", "Li_Ga–N_O(+5) fits a point charge poorly, so its correction may be off by 0.2 eV, by a rough estimate.", "Li_Ga(+1) has another spin within 0.1 eV, so its spin is undecided.", "Li_Ga(+2) has a state in which atoms of the host have joined or left their sites to take the further holes, which isn't counted. It would lie under the less positive charges for a Fermi level below 1.05 eV.", "N_O(+5) has a state in which atoms of the host have joined or left their sites, which isn't counted, whether the host or a guest holds the further holes. It would lie under the less positive charges for a Fermi level below 1.03 eV.", "In HSE06 the host traps a hole by itself, 0.24 eV from the band's edge, so a further one that a defect holds no more than 0.05 eV deeper isn't counted."]}, "run_times": ["search of many r²SCAN relaxations, four at a time, in the small cell, 16 runs (80 atoms): 541 to 2,985 s each on 16 vCPUs (AMD EPYC, Intel Xeon).", "r²SCAN relaxation, in the main cell, 80 runs: 52 to 545 s each on 8 vCPUs (AMD EPYC, Intel Xeon).", "HSE06 band edges, in the primitive cell (10 atoms): 16 s on 32 vCPUs (AMD EPYC).", "r²SCAN band edges, in the primitive cell, 2 runs (10 atoms): 4 to 44 s each on 32 vCPUs (AMD EPYC).", "HSE06 relaxation, in the main cell, 57 runs: 7 to 28 s each on one H100.", "r²SCAN relaxation, in the large cell: 58 s on 32 vCPUs (AMD EPYC).", "r²SCAN relaxation, in the large cell, 7 runs: 7 to 14 s each on one H100.", "PBE0 relaxation, in the main cell, 8 runs: 6 to 9 s each on one H100.", "PBE0 band edges, in the primitive cell (10 atoms): 13 s on 32 vCPUs (AMD EPYC)."]}